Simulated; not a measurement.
{"formula": "Ca3C3Cl2", "space_group": "Cmcm", "property": "elastic stiffness", "method": {"name": "r²SCAN, from the stresses under strains of about 1% with the atoms relaxed, at 0 K", "program": "dft", "known_error": "In our tests of r²SCAN on semiconductors and insulators without moments, the bulk modulus was typically 6% from the measured one (167 crystals), and the shear modulus 4%, mostly too high (57)."}, "notes": ["The constants are the independent ones, in Voigt's notation, with x along a and y in the plane of a and b.", "The first three moduli are a polycrystal's, as Hill's means of Reuss's and Voigt's bounds, and they give the sound speeds and the Debye temperature. The hydrostatic bulk modulus is a single crystal's, in the limit of zero pressure. The minimum conductivity is Cahill's estimate of what vibrations alone would carry in the same solid fully disordered, at high temperature, and isn't the crystal's.", "An elastically stable crystal can still have unstable vibrations.", "The remaining notes are on the crystal's structure and ground state.", "The gap in r²SCAN is typically 20 to 30% too narrow, by our tests."], "caution": "Some of these results are doubtful; see the notes after them.", "structure": {"cell": {"a": 3.835, "b": 13.404, "c": 11.508}, "sites": [["Ca", "4c", 0, 0.1215, 0.25], ["Ca", "8f", 0, 0.3438, 0.0611], ["C", "4c", 0, 0.7428, 0.25], ["C", "8f", 0, 0.2671, 0.6353], ["Cl", "4a", 0, 0, 0], ["Cl", "4c", 0, 0.4709, 0.25]], "relaxed_in": "r²SCAN", "starting_structure": "a calculated one from the Materials Project"}, "values": {"bulk_modulus_GPa": 62.3, "shear_modulus_GPa": 27.0, "young_modulus_GPa": 70.7, "poisson_ratio": 0.31, "elastically_stable": true, "elastic_constants_GPa": {"C11": 117, "C12": 33.7, "C13": 26.0, "C22": 104, "C23": 33.4, "C33": 160, "C44": 19.9, "C55": 10.7, "C66": 30.1}, "density_g_per_cm3": 2.55, "hydrostatic_bulk_modulus_GPa": 61.5, "bulk_modulus_bounds_GPa": [61.5, 63.0], "shear_modulus_bounds_GPa": [22.7, 31.3], "universal_anisotropy_index": 1.9, "bulk_over_shear_modulus": 2.31, "young_moduli_along_x_y_z_GPa": [104, 89.5, 147], "linear_compressibilities_along_x_y_z_per_TPa": [5.82, 6.49, 3.94], "longitudinal_sound_speed_km_per_s": 6.21, "transverse_sound_speed_km_per_s": 3.25, "mean_sound_speed_km_per_s": 3.64, "debye_temperature_K": 410, "minimum_lattice_thermal_conductivity_W_per_m_K": 1.0}, "ground_state": {"method": "r²SCAN", "program": "dft", "energy_above_hull_meV_per_atom": 0, "magnetic_order": "none"}, "notes_on_the_results": {"notes": ["The crystal is so anisotropic that its polycrystal's shear modulus, and what follows from that, is only a rough guide."]}, "run_times": {"this_property": ["r²SCAN relaxation in a fixed cell for the elastic constants, 7 runs (16 atoms, 80 k-points): from 9 s (2 steps) to 28 s (5 steps) on 16 vCPUs (AMD EPYC), summing to 2.2 min."]}}